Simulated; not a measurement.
{"formula": "Ba5(BO3)3Br", "space_group": "C222_1", "property": "relaxed structure and formation energy", "method": {"name": "r²SCAN", "program": "dft", "known_error": "On oxides and halides in our tests, it missed measured formation enthalpies by 0.07 eV per atom and volumes by 1% on average. Its competing phases and elements may have used any of our builds. Put on one zero, their energies agreed within 0.13 meV per atom in nine of ten, but about one magnetic run in fifty ended in another state."}, "notes": ["A learned potential took the relaxation's first steps, and DFT finished it. No distortion of lower symmetry was looked for, except any that an order of spins or orbitals brings, so the crystal may be unstable against one.", "The hull is built from a list of measured and predicted phases of these elements, in the same method. Most of those were relaxed by a learned potential and then loosely by DFT, which in a few left the potential's cell as it was.", "A label such as Ba1 counts that element's sites, in the structure's order.", "Our list of phases has no other structure of this formula, so none was compared.", "The gap in r²SCAN is typically 20 to 30% too narrow, by our tests."], "values": {"formation_energy_eV_per_atom": -3.005, "energy_above_hull_meV_per_atom": 0, "cohesive_energy_eV_per_atom": 6.1, "band_gap_eV": 4.39, "gap_is_direct": false, "least_direct_gap_eV": 4.47, "density_g_per_cm3": 4.96, "volume_Å3_per_atom": 17.53, "magnetic_order": "none", "dimensions_of_bonding": 3, "is_polar": false, "nearest_neighbours_Å": {"B–O": 1.38, "Ba–O": 2.55, "Ba–Br": 3.15}, "neighbours": {"Ba1": "7 O at 2.63 to 2.92 Å and 2 Br at 3.36 Å", "Ba2 and Ba3": "8 O at 2.63 to 2.97 Å [more O from 3.54 Å]", "Ba4": "6 O (5 at 2.55 to 2.78 and 1 at 3.21 Å) and 2 Br at 3.15 and 3.49 Å [1 more O at 3.84 Å]", "B1 and B2": "3 O at 1.38 to 1.40 Å", "O1 and O5": "1 B at 1.38 to 1.39 Å and 5 Ba at 2.63 to 3.21 Å", "O2 and O3": "1 B at 1.38 Å and 3 Ba at 2.55 to 2.78 Å", "O4": "1 B at 1.40 Å and 4 Ba at 2.76 to 2.95 Å", "Br": "6 Ba (2 at 3.15, 2 at 3.36 and 2 at 3.49 Å)"}, "shortest_distances_of_other_pairs_Å": {"Ba–B": 3.06, "Ba–Ba": 3.96}, "lowest_mixture_of_other_formulas": [{"formula": "Ba3(BO3)2", "space_group": "C2/c", "share_of_atoms": 0.611, "formation_energy_eV_per_atom": -3.026, "structure_is_from": "our own calculations"}, {"formula": "Ba2(BO3)Br", "space_group": "P-3m1", "share_of_atoms": 0.389, "formation_energy_eV_per_atom": -2.965, "structure_is_from": "OQMD"}], "energy_above_that_mixture_meV_per_atom": -3}, "structure": {"cell": {"a": 10.537, "b": 14.842, "c": 8.071}, "sites": [["Ba", "4a", 0.2417, 0, 0], ["Ba", "4b", 0, 0.3599, 0.25], ["Ba", "4b", 0, 0.6385, 0.25], ["Ba", "8c", 0.1394, 0.1314, 0.4334], ["B", "4a", 0.6236, 0, 0], ["B", "8c", 0.192, 0.2091, 0.0299], ["O", "4a", 0.4913, 0, 0], ["O", "8c", 0.1201, 0.1489, 0.1198], ["O", "8c", 0.1402, 0.2914, 0.9861], ["O", "8c", 0.1829, 0.3124, 0.4878], ["O", "8c", 0.186, 0.4995, 0.8494], ["Br", "4b", 0, 0.9433, 0.25]], "relaxed_in": "r²SCAN", "before_relaxation": {"source": "a calculated one from the Materials Project", "space_group": "C222_1", "cell": {"a": 10.651, "b": 15.081, "c": 8.146}, "sites": [["Ba", "4a", 0.2416, 0, 0], ["Ba", "4b", 0, 0.36, 0.25], ["Ba", "4b", 0, 0.6385, 0.25], ["Ba", "8c", 0.1387, 0.1314, 0.4342], ["B", "4a", 0.6248, 0, 0], ["B", "8c", 0.1926, 0.2092, 0.0304], ["O", "4a", 0.4926, 0, 0], ["O", "8c", 0.1202, 0.1492, 0.1193], ["O", "8c", 0.1412, 0.2909, 0.9863], ["O", "8c", 0.1823, 0.3122, 0.49], ["O", "8c", 0.1874, 0.4997, 0.8498], ["Br", "4b", 0, 0.9445, 0.25]]}}, "notes_on_the_results": {"notes": ["Through its 7 O and 2 Br, Ba1 shares faces with 8 Ba, edges with 2 Ba and 2 B, and corners with 4 Ba and 3 B. Through their 8 O, Ba2 and Ba3 each share faces with 5 Ba, edges with 2 Ba and 2 B, and corners with 6 Ba and 4 B. Through its 6 O and 2 Br, Ba4 shares faces with 4 Ba, edges with 3 Ba and 2 B, and corners with 8 Ba and 2 B. Through its 3 O, B1 shares edges with 6 Ba, and corners with 3 Ba. Through its 3 O, B2 shares edges with 2 Ba, and corners with 6 Ba.", "The formation energy is relative to bcc Ba, α-rhombohedral B, O₂ molecules and solid Br₂.", "The relaxed crystal is itself among the listed phases, one from the Materials Project, and the Materials Project or the COD lists a sample in its space group.", "No moments survive from a start with parallel spins.", "The band gap is indirect, from the zone-boundary point k = (0, 1, 0) to Γ. The least direct gap lies at Γ. Here k is in the reciprocal axes of the conventional cell."]}, "run_times": {"relaxation_and_ground_state": ["The learned potential PET-MAD, first guess at the structure, which DFT may not use (36 atoms): 13 s on 4 vCPUs (AMD EPYC).", "r²SCAN single point, 2 runs (36 atoms): 24 s (72 k-points) and 31 s (3×3×3 k-mesh, spin-polarised) on 16 vCPUs (AMD EPYC).", "r²SCAN relaxation (36 atoms, 3×3×3 k-mesh, 5 steps): 25 s on 16 vCPUs (AMD EPYC).", "r²SCAN single point with band energies, 2 runs (36 atoms, 3×3×3 k-mesh): 30 s (bands at 20 k-points) and 47 s (bands at 58 k-points) on 16 vCPUs (AMD EPYC).", "Together these used 43 vCPU-minutes."]}}